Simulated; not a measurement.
{"material": "Al₃Sc(111) on LiCl(001) (rock salt structure)", "family": "metal films on oxides and halides", "design": {"metal": "Al3Sc(111)", "substrate": "LiCl(001)"}, "interface": "Al₃Sc(111) on LiCl(001) (rock salt structure)", "metal_structure": "L1₂", "model": "A clean film on a clean face, at 0 K. It is strained to a common cell with at least six of its atoms to a layer, and never to a smaller one or a multiple of that, even where the two lattices match, so it usually meets the face at many different sites. The work of adhesion is the work to part them, or twice the metal's surface energy if that is less. The contact angle follows from it by the Young–Dupré equation.", "method": "r²SCAN+rVV10 with PAW at 450 eV, in the DFT code. The learned potential PET-MAD searched for the face's reconstruction and the film's placing, and DFT relaxed the lowest that it found, with the ceramic's lower half held and the film's outer layers rigid. There is no dipole correction. Each material's crystal and surface energy, and an insulator's band edges, were calculated once beforehand, and aren't among this design's timed runs.", "check_against_measurements": {"summary": "The work of adhesion was compared with published wetting, mostly read at second hand (Harding 1970, Ogino 1973, Li 1992, Gladkikh 2015, and others). Nearly all is of liquid drops, whose works were divided by 0.78, the median ratio of the liquids' measured tensions to the calculated surface energies. On 46 pairs, changes were 0.73 J/m² off, against 0.84 for predicting none, but changes of substrate alone were no better than predicting none, and Fe, Co and Ni on silica came out about 1 J/m² too low. So the least change is supported only for a change of metal. A single contact angle, fitted to all pairs, does better, at 0.60. Pairs that reacted in the laboratory were left out, though some are allowed here, such as Ti on MgO. The angle was not scored, and the height and the barrier are unchecked. Three pairs that were found later, on Y₂O₃ and BaTiO₃, were missed by 0.4 to 0.6 J/m², and leave those figures nearly as they are. Only 16 of the listed crystals were compared, so the rest are unchecked, as are films of Sb, Bi and compounds.", "properties": {"work of adhesion": {"bar": "missed, with an error in a change of 0.73 J/m² where at most 0.45 was allowed, and 73% of signs right where 80% were needed", "least_change_taken_as_resolved": "0.8 J/m²"}}, "failed": {"a work of adhesion's change between two substrates": "an error in a change of 0.68 J/m², against a bar of 0.45 and 0.60 for predicting no change"}}, "warnings": ["To fit the cell, the film is strained by over 7% in one direction, far more than a thick film would hold. The work to part is that strained film's, while the metal's surface energy, which sets the contact angle and caps the work of adhesion, is the unstrained one.", "The film is perfectly ordered, and none of its elements is let gather at a face. Its contact angle is only formal."], "work_of_adhesion_J_per_m2": 0.27, "work_to_part_J_per_m2": 0.27, "work_to_part_before_sides_relax_J_per_m2": 0.4, "work_to_part_by_PET_MAD_J_per_m2": 0.17, "given_back_as_sides_relax_J_per_m2": {"film": 0.04, "ceramic": 0.09}, "contact_angle_degrees": 145, "metal_surface_energy_J_per_m2": 1.5, "ceramic_surface_energy_mean_of_both_faces_J_per_m2": 0.29, "first_layer_above_highest_ceramic_atom_angstrom": 2.87, "first_layer_to_nearest_ceramic_atom": {"Al–Cl": {"least_angstrom": 3.53, "mean_angstrom": 3.7, "film_atoms": 12, "film_atoms_near_the_least": 10, "near_means_within_angstrom": 0.35}, "Al–Li": {"least_angstrom": 3.37, "mean_angstrom": 3.7, "film_atoms": 12, "film_atoms_near_the_least": 7, "near_means_within_angstrom": 0.35}, "Sc–Cl": {"least_angstrom": 2.91, "mean_angstrom": 3.31, "film_atoms": 4, "film_atoms_near_the_least": 3, "near_means_within_angstrom": 0.35}, "Sc–Li": {"least_angstrom": 3.8, "mean_angstrom": 3.82, "film_atoms": 4, "film_atoms_near_the_least": 4, "near_means_within_angstrom": 0.35}}, "in_the_top_angstrom_of_a_cell_of_the_bare_face": "1 Cl and 1 Li", "area_angstrom2": 116.1, "film_principal_strains": [0.0784, -0.0661], "angle_as_laid_between_film_shortest_in_plane_bond_and_face_shortest_repeat_degrees": 0.0, "k_mesh": [3, 3, 1], "electron_barrier_with_HSE06_edges_eV": 3.48, "ceramic_HSE06_gap_on_its_mesh_eV": 7.91, "barrier_range_over_the_middle_atoms_eV": 0.28, "barrier_definition": "The bulk's HSE06 conduction edge, lined up on the electrostatic potential at the slab's middle atoms, less the slab's r²SCAN+rVV10 Fermi level. The range is the span of those atoms' line-ups. That span is between single sites of a thin, relaxed slab, and isn't the mean's error. In 173 test designs the innermost atoms alone moved the mean by at most about 0.25 eV.", "bulk_HSE06_and_r2SCAN_edges_seconds_on_16_CPUs": 10, "crystals": ["LiCl is indexed in Fm-3m, with a = 5.080 Å, as DFT relaxed it. It started from the Crystallography Open Database's entry 1010326, which PET-MAD relaxed first.", "Al₃Sc is indexed in Pm-3m, with a = 4.079 Å, as DFT relaxed it. It started from the Materials Project's entry mp-2121, which PET-MAD relaxed first."], "structure_relaxed_by_PET_MAD": {"cell_angstrom": [[10.776, 0.0, 0.0], [0.0, 10.776, 0.0], [0.0, 0.0, 29.338]], "elements": ["Cl", "Cl", "Cl", "Cl", "Cl", "Cl", "Cl", "Cl", "Cl", "Li", "Li", "Li", "Li", "Li", "Li", "Li", "Li", "Li", "Cl", "Cl", "Cl", "Cl", "Cl", "Cl", "Cl", "Cl", "Cl", "Li", "Li", "Li", "Li", "Li", "Li", "Li", "Li", "Li", "Cl", "Cl", "Cl", "Cl", "Cl", "Cl", "Cl", "Cl", "Cl", "Li", "Li", "Li", "Li", "Li", "Li", "Li", "Li", "Li", "Cl", "Cl", "Cl", "Cl", "Cl", "Cl", "Cl", "Cl", "Cl", "Li", "Li", "Li", "Li", "Li", "Li", "Li", "Li", "Li", "Al", "Al", "Al", "Al", "Al", "Al", "Al", "Al", "Al", "Al", "Al", "Al", "Sc", "Sc", "Sc", "Sc", "Al", "Al", "Al", "Al", "Al", "Al", "Al", "Al", "Al", "Al", "Al", "Al", "Sc", "Sc", "Sc", "Sc", "Al", "Al", "Al", "Al", "Al", "Al", "Al", "Al", "Al", "Al", "Al", "Al", "Sc", "Sc", "Sc", "Sc", "Al", "Al", "Al", "Al", "Al", "Al", "Al", "Al", "Al", "Al", "Al", "Al", "Sc", "Sc", "Sc", "Sc"], "positions_angstrom": [[1.795, 1.793, 5.5], [1.795, 5.385, 5.5], [1.795, 8.977, 5.5], [5.387, 1.793, 5.5], [5.387, 5.385, 5.5], [5.387, 8.977, 5.5], [8.979, 1.793, 5.5], [8.979, 5.385, 5.5], [8.979, 8.977, 5.5], [10.774, 10.773, 5.667], [10.774, 3.589, 5.667], [10.774, 7.181, 5.667], [3.59, 10.773, 5.667], [3.59, 3.589, 5.667], [3.59, 7.181, 5.667], [7.182, 10.773, 5.667], [7.182, 3.589, 5.667], [7.182, 7.181, 5.667], [0.0, 0.0, 8.105], [0.0, 3.592, 8.105], [0.0, 7.184, 8.105], [3.592, 0.0, 8.105], [3.592, 3.592, 8.105], [3.592, 7.184, 8.105], [7.184, 0.0, 8.105], [7.184, 3.592, 8.105], [7.184, 7.184, 8.105], [1.796, 1.796, 8.105], [1.796, 5.388, 8.105], [1.796, 8.98, 8.105], [5.388, 1.796, 8.105], [5.388, 5.388, 8.105], [5.388, 8.98, 8.105], [8.98, 1.796, 8.105], [8.98, 5.388, 8.105], [8.98, 8.98, 8.105], [1.714, 1.802, 10.856], [1.827, 5.381, 10.797], [1.825, 8.992, 10.796], [5.351, 1.799, 10.638], [5.365, 5.415, 10.723], [5.364, 8.956, 10.719], [9.036, 1.798, 10.781], [9.03, 5.361, 10.693], [9.031, 9.009, 10.697], [-0.002, 0.004, 10.497], [-0.001, 3.598, 10.497], [0.035, 7.191, 10.708], [3.575, 0.0, 10.688], [3.58, 3.605, 10.684], [3.609, 7.191, 10.483], [7.19, 0.002, 10.648], [7.188, 3.599, 10.653], [7.209, 7.19, 10.642], [10.602, 10.657, 13.858], [10.616, 3.732, 13.85], [10.899, 7.189, 13.245], [3.565, 10.793, 13.324], [3.578, 3.592, 13.341], [3.958, 7.199, 13.912], [7.141, 10.793, 13.18], [7.141, 3.577, 13.19], [7.313, 7.183, 13.194], [1.909, 1.815, 13.345], [1.765, 5.347, 13.293], [1.773, 9.03, 13.3], [5.398, 1.797, 12.994], [5.485, 5.384, 13.165], [5.475, 9.009, 13.159], [8.842, 1.797, 13.253], [8.973, 5.41, 13.097], [8.971, 8.96, 13.112], [12.879, 8.61, 16.775], [7.591, 5.907, 16.72], [12.996, 13.992, 16.752], [7.52, 11.297, 16.718], [12.871, 5.91, 16.773], [7.529, 13.997, 16.718], [13.0, 11.306, 16.75], [7.582, 8.611, 16.717], [10.413, 7.26, 16.767], [5.12, 4.57, 16.797], [10.55, 12.646, 16.873], [5.104, 9.951, 16.786], [4.795, 7.258, 16.589], [10.281, 4.529, 16.617], [4.856, 12.652, 16.823], [10.279, 9.993, 16.607], [5.91, 8.593, 19.056], [11.281, 5.91, 19.073], [5.925, 14.003, 19.105], [11.301, 11.29, 19.095], [5.912, 5.929, 19.061], [11.304, 14.006, 19.096], [5.925, 11.293, 19.104], [11.281, 8.61, 19.073], [3.142, 7.26, 19.047], [8.552, 4.568, 19.05], [3.134, 12.648, 19.11], [8.548, 9.951, 19.044], [8.602, 7.26, 19.156], [3.245, 4.568, 19.143], [8.617, 12.649, 19.128], [3.241, 9.955, 19.146], [4.147, 5.913, 21.482], [9.535, 13.995, 21.482], [4.147, 11.301, 21.482], [9.535, 8.607, 21.482], [4.147, 8.607, 21.482], [9.535, 5.913, 21.482], [4.147, 13.995, 21.482], [9.535, 11.301, 21.482], [6.841, 7.26, 21.482], [12.229, 4.566, 21.482], [6.841, 12.648, 21.482], [12.229, 9.954, 21.482], [12.229, 7.26, 21.482], [6.841, 4.566, 21.482], [12.229, 12.648, 21.482], [6.841, 9.954, 21.482], [13.127, 8.607, 23.838], [7.739, 5.913, 23.838], [13.127, 13.995, 23.838], [7.739, 11.301, 23.838], [13.127, 5.913, 23.838], [7.739, 13.995, 23.838], [13.127, 11.301, 23.838], [7.739, 8.607, 23.838], [10.433, 7.26, 23.838], [5.045, 4.566, 23.838], [10.433, 12.648, 23.838], [5.045, 9.954, 23.838], [5.045, 7.26, 23.838], [10.433, 4.566, 23.838], [5.045, 12.648, 23.838], [10.433, 9.954, 23.838]]}, "structure_relaxed_by_DFT": {"cell_angstrom": [[10.776, 0.0, 0.0], [0.0, 10.776, 0.0], [0.0, 0.0, 29.338]], "elements": ["Cl", "Cl", "Cl", "Cl", "Cl", "Cl", "Cl", "Cl", "Cl", "Li", "Li", "Li", "Li", "Li", "Li", "Li", "Li", "Li", "Cl", "Cl", "Cl", "Cl", "Cl", "Cl", "Cl", "Cl", "Cl", "Li", "Li", "Li", "Li", "Li", "Li", "Li", "Li", "Li", "Cl", "Cl", "Cl", "Cl", "Cl", "Cl", "Cl", "Cl", "Cl", "Li", "Li", "Li", "Li", "Li", "Li", "Li", "Li", "Li", "Cl", "Cl", "Cl", "Cl", "Cl", "Cl", "Cl", "Cl", "Cl", "Li", "Li", "Li", "Li", "Li", "Li", "Li", "Li", "Li", "Al", "Al", "Al", "Al", "Al", "Al", "Al", "Al", "Al", "Al", "Al", "Al", "Sc", "Sc", "Sc", "Sc", "Al", "Al", "Al", "Al", "Al", "Al", "Al", "Al", "Al", "Al", "Al", "Al", "Sc", "Sc", "Sc", "Sc", "Al", "Al", "Al", "Al", "Al", "Al", "Al", "Al", "Al", "Al", "Al", "Al", "Sc", "Sc", "Sc", "Sc", "Al", "Al", "Al", "Al", "Al", "Al", "Al", "Al", "Al", "Al", "Al", "Al", "Sc", "Sc", "Sc", "Sc"], "positions_angstrom": [[1.795, 1.793, 5.5], [1.795, 5.385, 5.5], [1.795, 8.977, 5.5], [5.387, 1.793, 5.5], [5.387, 5.385, 5.5], [5.387, 8.977, 5.5], [8.979, 1.793, 5.5], [8.979, 5.385, 5.5], [8.979, 8.977, 5.5], [10.774, 10.773, 5.667], [10.774, 3.589, 5.667], [10.774, 7.181, 5.667], [3.59, 10.773, 5.667], [3.59, 3.589, 5.667], [3.59, 7.181, 5.667], [7.182, 10.773, 5.667], [7.182, 3.589, 5.667], [7.182, 7.181, 5.667], [0.0, 0.0, 8.105], [0.0, 3.592, 8.105], [0.0, 7.184, 8.105], [3.592, 0.0, 8.105], [3.592, 3.592, 8.105], [3.592, 7.184, 8.105], [7.184, 0.0, 8.105], [7.184, 3.592, 8.105], [7.184, 7.184, 8.105], [1.796, 1.796, 8.105], [1.796, 5.388, 8.105], [1.796, 8.98, 8.105], [5.388, 1.796, 8.105], [5.388, 5.388, 8.105], [5.388, 8.98, 8.105], [8.98, 1.796, 8.105], [8.98, 5.388, 8.105], [8.98, 8.98, 8.105], [1.728, 1.797, 10.757], [1.826, 5.392, 10.708], [1.822, 8.984, 10.716], [5.365, 1.799, 10.595], [5.371, 5.415, 10.67], [5.37, 8.959, 10.668], [9.031, 1.795, 10.696], [9.022, 5.367, 10.638], [9.025, 9.006, 10.643], [0.007, -0.008, 10.593], [0.005, 3.603, 10.616], [0.035, 7.187, 10.702], [3.577, -0.005, 10.719], [3.582, 3.604, 10.718], [3.618, 7.187, 10.564], [7.194, -0.006, 10.668], [7.192, 3.602, 10.668], [7.196, 7.185, 10.673], [10.648, 10.684, 13.67], [10.671, 3.678, 13.6], [10.884, 7.185, 13.162], [3.575, 10.788, 13.217], [3.587, 3.601, 13.218], [3.932, 7.203, 13.788], [7.164, 10.802, 13.125], [7.167, 3.572, 13.13], [7.29, 7.184, 13.127], [1.866, 1.817, 13.398], [1.76, 5.338, 13.349], [1.773, 9.027, 13.372], [5.412, 1.795, 13.01], [5.479, 5.35, 13.237], [5.475, 9.039, 13.224], [8.914, 1.803, 13.247], [8.966, 5.43, 13.149], [8.964, 8.937, 13.167], [12.884, 8.598, 16.695], [7.621, 5.903, 16.584], [13.037, 13.986, 16.637], [7.526, 11.285, 16.625], [12.87, 5.918, 16.693], [7.537, 14.001, 16.62], [13.047, 11.304, 16.64], [7.612, 8.608, 16.586], [10.412, 7.257, 16.681], [5.127, 4.558, 16.74], [10.573, 12.644, 16.834], [5.113, 9.952, 16.73], [4.847, 7.251, 16.553], [10.31, 4.518, 16.591], [4.903, 12.646, 16.807], [10.316, 9.995, 16.555], [5.916, 8.598, 19.006], [11.28, 5.917, 19.02], [5.933, 14.005, 19.069], [11.303, 11.288, 19.044], [5.915, 5.917, 19.01], [11.304, 13.999, 19.048], [5.934, 11.283, 19.066], [11.281, 8.599, 19.014], [3.114, 7.258, 19.003], [8.516, 4.566, 18.995], [3.098, 12.646, 19.056], [8.521, 9.947, 18.987], [8.581, 7.256, 19.081], [3.234, 4.564, 19.066], [8.614, 12.645, 19.058], [3.234, 9.951, 19.07], [4.117, 5.91, 21.425], [9.505, 13.992, 21.425], [4.117, 11.298, 21.425], [9.505, 8.604, 21.425], [4.116, 8.604, 21.425], [9.504, 5.91, 21.425], [4.116, 13.992, 21.425], [9.504, 11.298, 21.425], [6.811, 7.257, 21.425], [12.198, 4.563, 21.425], [6.811, 12.645, 21.425], [12.198, 9.951, 21.425], [12.198, 7.257, 21.425], [6.811, 4.563, 21.425], [12.198, 12.645, 21.425], [6.811, 9.951, 21.425], [13.096, 8.604, 23.78], [7.708, 5.91, 23.78], [13.096, 13.992, 23.78], [7.708, 11.298, 23.78], [13.096, 5.91, 23.78], [7.709, 13.992, 23.78], [13.096, 11.298, 23.78], [7.709, 8.604, 23.78], [10.402, 7.257, 23.78], [5.015, 4.563, 23.78], [10.402, 12.645, 23.78], [5.015, 9.951, 23.78], [5.015, 7.257, 23.78], [10.402, 4.563, 23.78], [5.015, 12.645, 23.78], [10.402, 9.951, 23.78]]}, "notes_on_the_results": {"warnings": ["The ceramic's top, from which the height is taken, is at its highest Cl, and 0.55 Å above the bare face's. Of the atoms in its outer 1 Å, 3 of 9 Cl have risen by 0.36 to 0.55 Å, 6 of 9 Li have risen by 0.15 to 0.32 Å and 3 of 9 Cl have sunk by 0.11 Å. The rest have kept their heights within 0.1 Å."]}, "run_times": ["search of a film's placings with PET-MAD (136 atoms): 105 s on 16 vCPUs (AMD EPYC).", "r²SCAN+rVV10 relaxation of a slab, 5 runs (64 to 136 atoms): 71 to 338 s each on 16 vCPUs (AMD EPYC).", "r²SCAN+rVV10 levels of a slab (136 atoms): 59 s on 16 vCPUs (AMD EPYC)."]}